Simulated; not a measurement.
{"formula": "CuAg5", "space_group": "P4/mmm", "property": "plasma frequency and Fermi velocity", "method": {"name": "r²SCAN", "program": "The DFT code and BoltzTraP2 26.3.1", "known_error": "In our tests on 28 metals, its plasma frequencies missed the measured ones by 13% in the median and were mostly too high, most of all in the magnets Fe and FeSn, at 1.7 and 2.6 times the measured."}, "notes": ["BoltzTraP2 interpolated the bands from 507 irreducible k-points. The sums over the Fermi surface are at 300 K, without spin–orbit coupling. The plasma frequency is Drude's, unscreened. All electrons are taken to have one mean free path λ, which isn't calculated. Correlations that make electrons heavier are left out."], "structure": {"cell": {"a": 2.873, "c": 11.868}, "sites": [["Cu", "1a", 0, 0, 0], ["Ag", "1d", 0.5, 0.5, 0.5], ["Ag", "2g", 0, 0, 0.3243], ["Ag", "2h", 0.5, 0.5, 0.1481]], "relaxed_in": "r²SCAN", "starting_structure": "a calculated one from the Open Quantum Materials Database"}, "values": {"plasma_frequency_eV": 8.53, "rms_fermi_velocity_1e5_m_per_s": 13.2, "resistivity_times_mean_free_path_1e-16_ohm_m2": 9.24, "lowest_plasma_frequency_eV": 8.28, "highest_plasma_frequency_eV": 9.0, "resistivity_times_mean_free_path_along_best_axis_1e-16_ohm_m2": 8.84, "resistivity_times_mean_free_path_along_worst_axis_1e-16_ohm_m2": 9.45}, "ground_state": {"method": "r²SCAN", "program": "dft", "energy_above_hull_meV_per_atom": 44, "magnetic_order": "none"}, "notes_on_the_results": {"notes": ["The plasma frequency is 8.28 eV in the ab plane and 9.00 along c, with a root mean square of 8.53. On their own k-mesh, these sums have 0.26 states per eV and atom at the Fermi level.", "The resistivity times λ is 9.45 × 10⁻¹⁶ Ω m² in the ab plane and 8.84 along c, with a harmonic mean of 9.24."]}, "run_times": {"this_property": ["r²SCAN single point with band energies, 4 runs (6 atoms, 484 k-points): from 12 s (bands at 90 k-points) to 27 s (bands at 320 k-points) on 4 vCPUs (AMD EPYC), summing to 83 s.", "r²SCAN single point with band energies (6 atoms, 484 k-points, bands at 507 k-points): 10 s on 16 vCPUs (AMD EPYC).", "BoltzTraP2, band interpolation and Boltzmann transport, 3 runs (6 atoms, 6 bands): from 13 s (90 irreducible k-points) to 20 s (507 irreducible k-points) on 4 vCPUs (AMD EPYC), summing to 50 s.", "Together these used 12 vCPU-minutes."]}}